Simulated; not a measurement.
{"formula": "Cs4PbBr6", "space_group": "R-3c", "property": "band gap under pressure", "method": {"name": "r²SCAN+rVV10, from cells of slightly less and more volume with the shape and atoms relaxed, at 0 K", "program": "dft", "known_error": "In our tests of r²SCAN on nine mostly stiff crystals without moments, the gap's dE/d ln V was on average 1.0 eV from the measured one and its dE/dP 7 meV per GPa, though a soft crystal's error per GPa can be many times that."}, "notes": ["The slopes leave out spin–orbit coupling, which can change them.", "The remaining notes are on the crystal's structure and ground state.", "Without spin–orbit coupling, the gap in r²SCAN+rVV10 of a halide of Tl or Pb is typically about 10% too narrow.", "With spin–orbit coupling a gap in r²SCAN+rVV10 is usually too narrow, so it needn't be nearer the real one than the gap without."], "caution": "Some of these results are doubtful; see the notes after them.", "structure": {"cell": {"a": 13.597, "c": 17.244}, "sites": [["Cs", "6a", 0, 0, 0.25], ["Cs", "18e", 0.3769, 0, 0.25], ["Pb", "6b", 0, 0, 0], ["Br", "36f", 0.0297, 0.1948, 0.398]], "relaxed_in": "r²SCAN+rVV10", "starting_structure": "a measured one from the Crystallography Open Database"}, "values": {"gap_slope_with_pressure_meV_per_GPa": -66.0, "gap_slope_with_log_volume_eV": 0.94, "least_direct_gap_slope_with_log_volume_eV": 0.94, "hydrostatic_bulk_modulus_GPa": 14.3}, "measured": ["The measured bulk modulus is 10.5 ± 0.7 GPa, by x-ray diffraction under pressure, on a single crystal (Drushliak, thesis, 2025).", "A bulk modulus that is fitted to volumes under pressure depends on how fast the fit lets it rise with pressure, and can be off by several per cent. At room temperature it also tends to lie below its value at 0 K."], "ground_state": {"method": "r²SCAN+rVV10", "program": "dft", "energy_above_hull_meV_per_atom": 0, "band_gap_eV": 4.2, "band_gap_with_spin_orbit_eV": 3.46, "magnetic_order": "none"}, "notes_on_the_results": {"notes": ["With 2% less and more volume (steps of 0.02 in ln V), and the shape and atoms relaxed, the pressure changes by +0.30 and −0.27 GPa, which is a bulk modulus of 14.3 GPa. Each 1% of volume changes a by 0.38% and c by 0.24%.", "The r²SCAN+rVV10 gap changes by −20 meV when squeezed and by +18 meV when stretched, so dE/d ln V is 0.94 eV and dE/dP is −66.0 meV per GPa.", "The gap stays direct, so the least direct gap has nearly the same slope.", "A slope of under 1 eV in the volume is within the method's error, so even its sign is unsure."]}, "run_times": {"this_property": ["r²SCAN+rVV10 relaxation in a fixed cell, 5 runs (22 atoms, 54 k-points): from 12 s (1 step) to 23 s (3 steps) on 16 vCPUs (AMD EPYC), summing to 86 s.", "r²SCAN+rVV10 single point with band energies, 3 runs (22 atoms, 3×3×3 k-mesh, bands at 22 k-points): 11 to 14 s each on 16 vCPUs (AMD EPYC), summing to 39 s.", "Together these used 33 vCPU-minutes."]}}